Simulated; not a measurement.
{"formula": "Sc3ZrTi", "space_group": "Amm2", "property": "plasma frequency and Fermi velocity", "method": {"name": "r²SCAN", "program": "The DFT code and BoltzTraP2 26.3.1", "known_error": "In our tests on 28 metals, its plasma frequencies missed the measured ones by 13% in the median and were mostly too high, most of all in the magnets Fe and FeSn, at 1.7 and 2.6 times the measured."}, "notes": ["BoltzTraP2 interpolated the bands from 312 irreducible k-points. The sums over the Fermi surface are at 300 K, without spin–orbit coupling. The plasma frequency is Drude's, unscreened. All electrons are taken to have one mean free path λ, which isn't calculated. Correlations that make electrons heavier are left out.", "These are the figures of the magnetic order that is given, and can change much with that order.", "The remaining notes are on the crystal's structure and ground state.", "r²SCAN can give a metal moments that are too large, or that the real one lacks, and can choose the wrong order."], "values": {"plasma_frequency_eV": 2.28, "rms_fermi_velocity_1e5_m_per_s": 2.32, "resistivity_times_mean_free_path_1e-16_ohm_m2": 23.4, "lowest_plasma_frequency_eV": 1.47, "highest_plasma_frequency_eV": 2.94, "resistivity_times_mean_free_path_along_best_axis_1e-16_ohm_m2": 14.9, "resistivity_times_mean_free_path_along_worst_axis_1e-16_ohm_m2": 60.9, "spin_polarisation_of_current_percent": 25}, "structure": {"cell": {"a": 3.136, "b": 4.963, "c": 14.738}, "sites": [["Sc", "2a", 0, 0, 0], ["Sc", "2a", 0, 0, 0.207], ["Sc", "2b", 0.5, 0, 0.3934], ["Zr", "2b", 0.5, 0, 0.6224], ["Ti", "2a", 0, 0, 0.8009]], "relaxed_in": "r²SCAN", "starting_structure": "a calculated one from the Alexandria database"}, "ground_state": {"method": "r²SCAN", "program": "dft", "energy_above_hull_meV_per_atom": 78, "magnetic_order": "ferrimagnetic"}, "notes_on_the_results": {"notes": ["The plasma frequency is 2.94 eV along a, 2.19 along b and 1.47 along c, with a root mean square of 2.28.", "The resistivity times λ is 14.9 × 10⁻¹⁶ Ω m² along a, 22.3 along b and 60.9 along c, with a harmonic mean of 23.4.", "The mean plasma frequency is 1.80 eV for the majority spin and 1.40 eV for the minority spin, which add in squares. In these sums the two spins have 0.61 and 0.24 states per eV and atom, with root-mean-square velocities of 2.16 and 2.68 × 10⁵ m/s. With one relaxation time, the current's spin polarisation is 25%, in favour of the majority spin."]}, "run_times": {"this_property": ["r²SCAN single point with band energies, 3 runs (5 atoms, 768 k-points, spin-polarised): from 22 s (bands at 126 k-points) to 32 s (bands at 320 k-points) on 16 vCPUs, summing to 81 s.", "BoltzTraP2, band interpolation and Boltzmann transport, 2 runs (5 atoms, 11 bands): 4 s (126 irreducible k-points) and 5 s (312 irreducible k-points) on 4 vCPUs (AMD EPYC).", "Together these used 22 vCPU-minutes."]}}